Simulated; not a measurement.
{"formula": "KTaO3", "space_group": "Pm-3m", "property": "electric field gradients and quadrupole couplings", "method": {"name": "r²SCAN", "program": "dft", "known_error": "In our tests on 74 crystals, 83 quadrupole couplings of various elements lay typically 10% from the measured ones, and within 25% four times in five, though small ones can be far off."}, "notes": ["The gradients are for atoms at rest. Vzz is the tensor's principal value of largest size. A coupling is the size of eQVzz/h, for the isotope's tabulated quadrupole moment Q (Stone, IAEA, INDC(NDS)-0833, 2021).", "Spin–orbit coupling is left out, which can move the gradients at and beside Ta. In our tests it moved some heavy elements' by next to nothing, and Bi's in Bi₂Se₃ by over half.", "The remaining notes are on the crystal's structure and ground state.", "The gap in r²SCAN is typically 20 to 30% too narrow, by our tests.", "With spin–orbit coupling a gap in r²SCAN is usually too narrow, so it needn't be nearer the real one than the gap without."], "caution": "The crystal's structure or ground state is in some doubt; see the notes after the results.", "values": {"sites": {"K": {"Vzz_1e21_V_per_m2": 0.0}, "Ta": {"Vzz_1e21_V_per_m2": 0.0}, "O": {"Vzz_1e21_V_per_m2": 2.53, "asymmetry": 0.0, "Vzz_axis": "along ⟨100⟩ (towards a neighbouring Ta)", "isotope": "17O", "quadrupole_coupling_size_MHz": 1.56, "highest_NQR_line_MHz": 0.469}}}, "structure": {"cell": {"a": 3.99}, "sites": [["K", "1a", 0, 0, 0], ["Ta", "1b", 0.5, 0.5, 0.5], ["O", "3c", 0, 0.5, 0.5]], "relaxed_in": "r²SCAN", "starting_structure": "a measured one from the Crystallography Open Database"}, "ground_state": {"method": "r²SCAN", "program": "dft", "energy_above_hull_meV_per_atom": 0, "magnetic_order": "none"}, "notes_on_the_results": {"notes": ["Among the atoms of O, Vzz lies along 3 different directions.", "By Löwdin's projections, O's p orbital along the axis of Vzz holds 1.63 electrons, and the two across it 1.71 each on average. These counts move charge from anions to cations, so they compare only between sites with like neighbours, and to about 0.03 electron. In our tests an imbalance of under 0.2 electron followed the gradient poorly.", "The remaining notes are on the crystal's structure and ground state.", "Learned potentials relaxed some other structures of this formula and put them higher, and DFT didn't calculate them, so one may still be lower."]}, "run_times": {"this_property": ["r²SCAN single point with electric field gradients (5 atoms, 686 k-points): 2 s on 4 vCPUs (AMD EPYC).", "r²SCAN single point (5 atoms, 686 k-points): 3 s on 4 vCPUs (AMD EPYC).", "Together these used 20 vCPU-seconds."]}}